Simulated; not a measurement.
{"formula": "AlSbO3", "space_group": "P2_12_12_1", "property": "band gap", "method": {"name": "HSE06, without phonons or spin–orbit coupling, but for the values that name the coupling", "program": "dft", "known_error": "In our tests on crystals other than halides to which it gave 4 to 6 eV, HSE06 missed 14 measured band gaps by 0.4 eV on average, nearly always too narrow, and 28 edges of absorption by as much, either way."}, "notes": ["HSE06's band edges were sought on its k-mesh, at points where the ground state's bands lie at or near their edges, and where its own levels pointed to a narrower gap. So a place that symmetry doesn't fix is usually taken from those bands, and is only rough.", "The change that spin–orbit coupling makes to the gap is from HSE06 made self-consistent with it.", "Coordinates of k are in the reciprocal axes of the conventional cell."], "caution": "The crystal's structure or ground state is in some doubt; see the notes after the results.", "structure": {"cell": {"a": 5.025, "b": 5.39, "c": 11.163}, "sites": [["Al", "4a", 0.2439, 0.0819, 0.4885], ["Sb", "4a", 0.2455, 0.4346, 0.191], ["O", "4a", 0.0943, 0.651, 0.0495], ["O", "4a", 0.1058, 0.9607, 0.8482], ["O", "4a", 0.234, 0.1518, 0.0906]], "relaxed_in": "r²SCAN+rVV10", "starting_structure": "a calculated one from the Alexandria database"}, "values": {"band_gap_eV": 5.19, "gap_type": "indirect", "valence_top_at": "near k = (0, 0.33, 0)", "conduction_bottom_at": "zone-boundary point k = (0.5, 0.5, 0)", "least_direct_gap_eV": 5.25, "least_direct_gap_at": "zone-boundary point k = (0.5, 0.5, 0)", "band_gap_with_spin_orbit_eV": 5.16, "least_direct_gap_with_spin_orbit_eV": 5.24}, "ground_state": {"method": "r²SCAN+rVV10", "program": "dft", "energy_above_hull_meV_per_atom": 117, "band_gap_eV": 4.36, "band_gap_with_spin_orbit_eV": 4.34, "magnetic_order": "none"}, "notes_on_the_results": {"notes": ["The remaining notes are on the crystal's structure and ground state.", "Another structure of this formula, one from Alexandria in space group R-3, lies 116 meV per atom below the crystal."]}, "run_times": {"this_property": ["HSE06 single point with band energies, 2 runs (20 atoms, 18 k-points): 20 s (bands at 2 k-points) and 49 s (bands at 7 k-points) on 16 vCPUs (Intel Xeon).", "HSE06+SOC single point with band energies (20 atoms, 18 k-points, bands at 2 k-points): 1.8 min on 32 vCPUs (Intel Xeon).", "Together these used 77 vCPU-minutes."]}}